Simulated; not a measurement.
{"formula": "Ag2SnTeO6", "space_group": "C2/m", "property": "Mössbauer parameters", "of": {"nucleus": "119Sn"}, "method": {"name": "r²SCAN", "program": "dft", "known_error": "In our tests its isomer shifts missed 27 measured ones by 0.12 mm/s on average, and its splittings were typically a quarter off, and too large for tin(II)."}, "notes": ["The parameters are for atoms at rest. Velocities are for the γ ray of 23.87 keV. The splitting has the sign of eQVzz, for the excited level's tabulated quadrupole moment Q of −132 mb (Stone, IAEA, INDC(NDS)-0833, 2021).", "The isomer shift is against CaSnO₃ or SnO₂, from the density at the nucleus by a straight line that is fitted to the measured shifts of 27 sites. How well it ranks similar crystals hasn't been tested.", "Spin–orbit coupling is left out, which can move the gradients at and beside Sn and Te. In our tests it moved some heavy elements' by next to nothing, and Bi's in Bi₂Se₃ by over half.", "Where the asymmetry is near 1, the signs and Vzz's axis say little.", "The remaining notes are on the crystal's structure and ground state.", "The ground state's two gaps alone don't show whether spin–orbit coupling has inverted the bands.", "r²SCAN puts Cu's and Ag's filled d levels too high, so such a compound's gap is typically 0.8 to 1.5 eV too narrow, and can close."], "structure": {"cell": {"a": 9.539, "b": 5.59, "c": 5.535, "beta": 125.55}, "sites": [["Ag", "4i", 0.2501, 0, 0.7571], ["Sn", "2a", 0, 0, 0], ["Te", "2d", 0, 0.5, 0.5], ["O", "4i", 0.2589, 0, 0.3538], ["O", "8j", 0.0507, 0.2573, 0.7903]], "relaxed_in": "r²SCAN", "starting_structure": "a calculated one from the Alexandria database"}, "values": {"sites": {"Sn": {"isomer_shift_mm_per_s": 0.07, "quadrupole_splitting_mm_per_s": 0.06, "Vzz_1e21_V_per_m2": -0.7, "asymmetry": 0.81, "Vzz_axis": "towards a neighbouring O"}}}, "ground_state": {"method": "r²SCAN", "program": "dft", "energy_above_hull_meV_per_atom": 71, "magnetic_order": "none"}, "notes_on_the_results": {"notes": ["By Löwdin's projections, Sn's valence shell holds 0.82 s and 1.50 p electrons, of which the p orbital along the axis of Vzz holds 0.50 electrons, and the two across it 0.50 each on average. These counts move charge from anions to cations, so they compare only between sites with like neighbours, and to about 0.03 electron. In our tests an imbalance of under 0.2 electron followed the gradient poorly. In a few test crystals an s electron was worth about +3.6 mm/s of shift, and a p electron −0.4."]}, "run_times": {"this_property": ["r²SCAN single point with electric field gradients, 2 runs (10 atoms): 11 s (1,536 k-points) and 28 s (15×15×15 k-mesh) on 16 vCPUs (AMD EPYC).", "r²SCAN single point (10 atoms, 9×9×9 k-mesh): 12 s on 16 vCPUs (AMD EPYC).", "Together these used 14 vCPU-minutes."]}}